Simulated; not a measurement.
{"formula": "BaAu2GeSe4", "space_group": "I222", "property": "lattice thermal conductivity", "of": {"temperature_K": 600}, "method": {"name": "the phonons' Boltzmann equation with three-phonon, four-phonon and isotope scattering, and wave-like tunnelling between branches, on forces from r²SCAN+rVV10", "program": "The DFT code, phono3py 4.13 and FourPhonon 1.3, with our own scripts for the force constants", "known_error": "In our tests near 300 K, some in PBEsol, crystals that were too anharmonic for this method or had imaginary modes came out at 0.3 to 4 times the measured value."}, "notes": ["The crystal is taken as perfectly ordered, and any mixing of its elements on one kind of site, as in a solid solution, would usually lower the conductivity, and greatly if their masses differ widely.", "Wavevectors q are in the reciprocal axes of the conventional cell.", "The values leave out spin–orbit coupling."], "caution": "Some of these results are doubtful; see the notes after them.", "structure": {"cell": {"a": 6.685, "b": 7.936, "c": 8.295}, "sites": [["Ba", "2a", 0, 0, 0], ["Au", "4j", 0, 0.5, 0.1761], ["Ge", "2c", 0, 0, 0.5], ["Se", "8k", 0.2, 0.1769, 0.6668]], "relaxed_in": "r²SCAN+rVV10", "starting_structure": "a calculated one, made by putting other elements into a structure from the Materials Project or the Crystallography Open Database and relaxing it with the learned potential PET-OMat"}, "values": {"conductivity_W_per_m_K": null}, "ground_state": {"method": "r²SCAN+rVV10", "program": "dft", "energy_above_hull_meV_per_atom": 12, "magnetic_order": "none"}, "notes_on_the_results": {"notes": ["The conductivity isn't settled, since in displacements as large as thermal motion's at 600 K the cubic forces are 31.3% of the harmonic ones, and we trust force constants of the lattice at rest only up to 30%. Its phonons' widths are on average 7.4% of their frequencies. The fitted force constants give no imaginary phonon.", "The solution itself came to 0.51 W/(m K), as a mean over directions. That and the figures below may be far off, and count as no values. In our tests, crystals that were too anharmonic mostly came out at 0.4 to 0.9 times their measured conductivities, but CuI at 4 times. The force constants were fitted to the forces in 178 randomly displaced supercells, with Born charges found by perturbation theory with r²SCAN.", "By direction, the solution came to 0.73 W/(m K) along a, 0.27 along b and 0.52 along c.", "The heat capacity is 1.49 MJ/(m³ K). In displacements as large as classical thermal motion's, the cubic forces are 31% of the harmonic ones. The strongest bonds set that figure, which says little of a loosely held atom. Over all the modes, most of which carry little heat, the phonons' widths are on average 7.4% of their frequencies, and would be 4.1% without four-phonon scattering. Four-phonon collisions make 25% of the scattering of those that carry the heat.", "Half of the heat is carried by phonons below 24 cm⁻¹, and nine tenths below 69, in a spectrum that reaches 279 and whose widest gap runs from 226 to 259. Half is carried by free paths of over 4.4 nm, in modes that hold 2.5% of the heat capacity. Half is carried by phonons that are faster than 1.1 km/s, and half by those that live longer than 3.9 ps. These medians follow whichever modes still carry the heat, so more scattering can raise them. Those figures are of the mean over directions. In the worst one, half of the heat is carried by modes that hold 0.57% of the heat capacity, and the carriers' velocities have a median component that way of 0.78 km/s, and their lifetimes a median of 4.9 ps. In the best, those are 1.7%, 0.97 km/s and 3.7 ps.", "By frequency, in steps of 10 cm⁻¹ from zero, the shares of the heat are 8, 29, 24, 9, 8, 9, 3, 2 and 3%, with 5% above 90. By branch, counted from the lowest at each wavevector, the first 6 carry 24, 25, 19, 3, 6 and 4%, and the other 18 together 19%.", "These are the 8 modes with the largest shares of the heat on this mesh of 1,134 wavevectors, each with its number of equivalent wavevectors, its frequency, speed and lifetime, and their joint share: branch 3 at q = (1/9, 0, 0), ×2, 18 cm⁻¹, 3.0 km/s, 18 ps, 2.7%; branch 3 at q = (0, 0, 1/7), ×2, 14 cm⁻¹, 2.3 km/s, 29 ps, 2.7%; branch 3 at q = (1/9, 0, 1/7), ×4, 22 cm⁻¹, 2.6 km/s, 9.2 ps, 1.8%; branch 2 at q = (1/9, 1/9, 1/7), ×8, 14 cm⁻¹, 1.5 km/s, 17 ps, 1.8%; branch 3 at q = (1/9, 1/9, 1/7), ×8, 24 cm⁻¹, 2.4 km/s, 6.4 ps, 1.8%; branch 2 at q = (1/9, 0, 1/7), ×4, 13 cm⁻¹, 1.5 km/s, 23 ps, 1.5%; branch 3 at q = (1/9, 1/9, 0), ×4, 22 cm⁻¹, 2.8 km/s, 7.0 ps, 1.5%; branch 2 at q = (0, 0, 1/7), ×2, 8 cm⁻¹, 1.4 km/s, 45 ps, 1.5%. The modes nearest Γ also stand for the longer waves that the mesh misses, so their shares, and those of the lowest frequencies, depend on the mesh. The four-phonon rates are sampled at random, so the lifetime and share of a mode that is scattered mostly that way can be far off.", "It would be 28% higher without four-phonon scattering, the same with one isotope of each element, and 1% lower by relaxation times, which treat every collision as resisting the flow. Tunnelling between modes gives 22% of it, or 0.11 W/(m K), which is left out of the shares of the heat above. Our own correction for the longest sound waves, which phono3py's mesh samples poorly, gives 8% of the conductivity. In grains of 100 nm, whose walls scatter every phonon, it is 0.46 W/(m K), or 90% as much. That includes 0.11 W/(m K) of tunnelling, which was calculated again with the walls' scattering added to the modes' widths. Of the heat in those grains, tunnelling aside, half is carried below 26 cm⁻¹ and nine tenths below 73, and the lowest three branches carry 65%. With tunnelling, the conductivity within such a grain is 0.67 W/(m K) along a, 0.25 along b and 0.46 along c. Tunnelling isn't calculated again for the mean values without four-phonon scattering and with one isotope of each element, but is held at 0.11 W/(m K).", "By the fitted force constants, the lowest optical mode at Γ is 28 cm⁻¹, with 51% of its kinetic energy on Ba, 31% on Se and 18% on Au; and the lowest mode of the waves that double the cell, at q = (1/2, 1/2, 0), is 12 cm⁻¹, with 48% of its kinetic energy on Se and 35% on Au. Under 40 cm⁻¹ the fit can be off by tens of cm⁻¹, and can hide a weak instability. A mode can be low because its atoms are heavy, so these shares needn't show which atom is held most loosely.", "At 600 K its phonons are strongly damped. Heat then also shifts their frequencies, which is left out, and can change the value by a third or more.", "In its harmonic spectrum, by frozen waves, a mode at Γ or on the zone's boundary is too soft, beside the calculation's noise, to be sure of its frequency or that it's real.", "The remaining notes are on the crystal's structure and ground state.", "At its size, the gap in r²SCAN+rVV10 is typically 20 to 40% too narrow, by our tests, and can be under half the real one."]}, "run_times": {"this_property": ["Drawing of randomly displaced supercells: 1 s on 4 vCPUs (AMD EPYC).", "r²SCAN+rVV10 single point, 154 runs: from 5 s (32 atoms, 2×2×2 k-mesh) to 25 s (40 atoms, 16 k-points) on 16 vCPUs (AMD EPYC), summing to 32 min.", "r²SCAN+rVV10 single point, 28 runs: from 17 s (24 atoms, 9 k-points) to 25 s (32 atoms, 6 k-points) on 4 vCPUs (AMD EPYC), summing to 10 min.", "r²SCAN DFPT permittivity and Born charges with their ground state (8 atoms, 192 k-points, 8×8×8 k-mesh for the density and further k-points of its own for the field's response): 3.2 min on 4 vCPUs (Intel Xeon 6975P-C).", "phono3py and FourPhonon, phonon Boltzmann transport with three-phonon scattering and randomly sampled four-phonon processes, after a fit of force constants to given forces (8 atoms, 1,134 three-phonon q-points): 3.4 min on 16 vCPUs (AMD EPYC).", "Together these used 10 vCPU-hours."]}}